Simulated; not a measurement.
{"film": "amorphous In–Ga–Zn oxide (In:Ga:Zn = 2:3:1)", "defect": "an added H₂ molecule", "series": "H₂ molecules in amorphous In–Ga–Zn oxide (In:Ga:Zn = 2:3:1), from site to site", "method": "Plane-wave PAW DFT in our DFT code, at the one k-point (¼, ¼, ¼) and at the film's own fixed lattice. r²SCAN found the structures, with the middle of a smooth cutoff at 330 eV in the searches and then at 540 eV. HSE06, DD-PBE0 and HISS are single points at those structures, at 510 eV. DD-PBE0 has 1/ε∞ = 0.282 of exact exchange, by the film's calculated ε∞, and HISS is a double range-separated hybrid. An even number of electrons was relaxed without spin, and then tested for a lower magnetic state in r²SCAN, but in the hybrids only at saddles with a narrow gap. \"HSE06, relaxed\" is no single point, but has each structure converged again in HSE06. At each charge DFT relaxed starting structures about the site, and for a full shell that stayed there a learned potential proposed more. The lowest form at the site was taken, which needn't be the lowest in the cell. Where hops were searched, it then settled, step by step, into any lower minimum that it reaches with its electrons kept, either over less than 0.2 eV or, if that minimum is no hop away, by a way no higher than its lowest hop. Values are for the settled form unless they say otherwise. Only intact H₂ was searched, and a split pair may lie lower. Its turning is treated as a harmonic vibration, which is crude in a wide void. A formation energy has the Fermi level at the conduction edge, counts O from ½O₂ and H from ½H₂ at rest, and has Kumagai and Oba's correction for a charge's images. A level (q/q′) is the Fermi level at which those charges tie. Levels are counted from the same method's conduction edge in the perfect cell, with its atoms at rest, so a negative one is in the gap and a positive one in the band. That edge is at Γ, from a 2×2×2 mesh. Electrons that spread over more than a quarter of the atoms are the band's, and give no value. Atoms' shares and charges, lengths and harmonic wavenumbers are r²SCAN's. A free energy adds the ideal gas and three modes for each atom that comes or goes, and no other change in the film's vibrations or edges. To see whether the glass itself had relaxed, each full shell's form was undone, with any missing O put back in the best of up to 25 holes. A form one hop away wasn't, and may include such a gain. It's the end of one of the lowest few hops, and others may end lower. In, Ga and Zn count as bonded to O within 2.65, 2.35 and 2.5 Å, and to H within 2.45, 2.2 and 2.25. A bond to O is broken or made if it passes that by 0.15 Å on both sides. Coordinates are in Å from the O, the vacant site, the H or the middle of two H.", "film's_making": "The film is modelled by 8 cubic, periodic and stoichiometric cells of 174 atoms, with no surface and no hydrogen of their own. A learned potential cooled each from a melt, at 10 K/ps from 1,900 to 700 K, at no pressure. r²SCAN relaxed the cells to zero pressure, though a cube keeps a shear stress of about 1 GPa, and aged them: it put a vacancy (neutral, and +2) or a proton at each O, or a hydride beside each metal atom, relaxed, undid that and relaxed again, and kept any form that was over 0.04 eV lower with no O–O or metal–metal bond. A wider search can still find lower ones. A sputtered or ALD film isn't made so, and its structure may differ.", "known_errors": "At 34 sites r²SCAN's search was repeated with twice the effort and another seed. Of their 60 forms, 49 kept their energy within 0.05 eV. Seven came out lower, by up to 0.4 eV (about 30% of r²SCAN's gap), and four higher, by up to 0.75. Forms in five compositions were relaxed again in cells eight times as large, in r²SCAN at the lower cutoff and with no new search. Some bare vacancies then gave their electrons to the band, and fell by 0.4 to 1.5 eV (30% of r²SCAN's gap or more), so the small cell can hold forms that a film wouldn't. They were all three neutral ones whose filled level lay within 0.3 eV of the conduction edge, three of 13 from there to 0.7, and seven of nine at +1 within 0.6, but none of 13 deeper forms. With electrons kept at the defect, 39 levels moved by 0.05 eV (root mean square; 4% of that gap), and 81 formation energies by 0.06, but 20 others, in which more than five atoms move over 0.5 Å, by 0.18 (15%). At the same structures, 16 r²SCAN levels differed in VASP by 0.04 eV, and 40 formation energies by 0.07 (root mean squares; 3 and 5% of the gap). From each method's conduction edge, 29 levels lay on average 0.57 eV higher in r²SCAN than in the RPA with G₀W₀'s edge, and 0.40 higher in HSE06 (19 and 14% of G₀W₀'s gap). DD-PBE0's and HISS's differed from the RPA's by 2 and 5% of it (root mean squares), though their gaps are 17% wider.", "lab_check": "We found no measured energy of H₂ in such a film, so that is unchecked. In crystalline ZnO, r²SCAN's harmonic H–H stretch was 1.4% under the one that measured lines imply.", "cell": {"atoms": "In24 Ga36 Zn12 O102", "side_Å": 12.95, "film's_density_g/cm³": 5.81}, "site": "cell 3, site 113, an O that was chosen beside its cell's widest void", "cell's_gap_eV": {"r²SCAN": 1.6, "HSE06": 2.73, "DD-PBE0": 3.75, "HISS": 3.66, "HSE06, relaxed": 2.84}, "charges": [{"charge": "0", "starting_structures": "33, of which 6 went to another place or bonding", "hydrogen_is": "H₂", "hydrogen": [{"nearest_O_Å": 2.29, "other_H_Å": 0.751, "Bader_charge_e": 0.01}, {"nearest_O_Å": 2.319, "other_H_Å": 0.751, "Bader_charge_e": -0.03}], "from_the_chosen_site_Å": 2.37, "film's_change": {"furthest_move": "O by 0.25 Å"}, "atoms_within_3.5_Å_xyz": "H -0.06 -0.26 0.26; H 0.06 0.26 -0.26; O -0.75 0.66 -2.40; In -0.49 -1.39 -2.20; O -0.87 -2.02 1.49; Ga 1.72 1.25 1.67; O 1.80 -0.57 2.04; O 0.12 2.18 1.96; O 2.53 1.51 -0.05; O -2.17 -1.81 -0.99; O -2.34 2.16 0.12; Ga 0.68 -1.96 2.46; Ga -0.75 3.07 0.60; O 1.56 -0.96 -2.70; Zn -2.35 1.42 -1.83; O 0.32 3.26 -0.83; O 0.19 -3.20 -1.30", "H's_wavenumbers_cm⁻¹": [4254, 694, 520, 420, 334, 209], "formation_energy_eV": {"r²SCAN": 0.1, "HSE06": 0.22, "DD-PBE0": 0.2, "HISS": 0.15, "HSE06, relaxed": 0.23}, "a_lower_form_one_hop_away": {"hop": "from H₂ to one H on metal and a hydroxyl", "barrier_in_r²SCAN_eV": 0.36, "formation_energy_eV": {"r²SCAN": 0.0, "HSE06": 0.0, "DD-PBE0": -0.04, "HISS": -0.13, "HSE06, relaxed": 0.03}}, "to_add_for_a_free_energy_eV": {"for its H, against 0.05 bar of H₂": {"100 °C": 0.59, "250 °C": 0.8, "400 °C": 1.0}}}], "note_on_the_runs": "A run of rough relaxations has up to four, with the time of all and the steps of the longest.", "run_times": ["rough r²SCAN relaxations of a search, in our DFT code, 11 runs (174 to 176 atoms): 38 to 466 s each on 8 vCPUs (AMD EPYC).", "relaxations with a learned potential, and not DFT (176 atoms): 6 s on one shared H100.", "r²SCAN relaxation and single point, in our DFT code, 2 runs (174 to 176 atoms): 152 to 216 s each on 8 vCPUs (AMD EPYC).", "single points in HSE06, DD-PBE0, HISS, with the search for lower states, in our DFT code, 2 runs (174 to 176 atoms): 43 to 74 s each on one H100.", "HSE06 relaxation and single point, in our DFT code, 2 runs (174 to 176 atoms): 25 to 27 s each on one H100.", "r²SCAN force constants by finite differences, in our DFT code (176 atoms): 538 s on 8 vCPUs (Intel Xeon).", "the molecule H₂ in each method, in our DFT code (2 atoms): 59 s on one H200.", "single points in r²SCAN, HSE06, DD-PBE0, HISS, with the search for lower states, in our DFT code (174 atoms): 139 s on one H100.", "single points in HSE06, with the search for lower states, in our DFT code (174 atoms): 41 s on one H100."]}